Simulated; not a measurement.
{"formula": "La2Ni15Rh2", "space_group": "R-3m", "property": "orbital make-up of the electronic states", "method": {"name": "r²SCAN, with Löwdin's projections of the states", "program": "our DFT code", "known_error": "In our tests on 61 crystals, our DFT code and VASP agreed within 0.05 eV on a centre and 1 point on a share nine times in ten, but another choice of orbitals often changes a share by 10 to 60% of itself, and typically moves a centre by 0.1 eV, or by 0.3 for an early metal's d and 0.7 for a metal's p."}, "notes": ["Our DFT code projects the states on free atoms' orbitals, made orthogonal by Löwdin's method, and our own script averages over energy, so counts and shares are approximate.", "A shell's centre is the mean energy of the middle 80% of its filled states, over all its element's atoms, and its marks are the means around their 10% and 90% points. Its count includes its share of the bonds, so a formally empty shell has one too.", "Energies are from the Fermi level, and states are counted down to −12 eV, or −17 for La 5d. A shell may have gaps between its marks, so its centre is a mean and needn't be a level. Weight in a distant band can pull a mark far out, and the centre too.", "Densities of states are of both spins, and are converged to about 5%, except beside narrow peaks and in dips. Those at the Fermi level are averaged over about 0.1 eV, so beside a steep edge they take in its tail.", "The rest of the states lies in shells that aren't named, such as most elements' outer s, or in no orbital, as between the atoms. Most metals' empty p shells aren't projected on, so their neighbours' counts and shares take in part of that weight.", "The d shell of La is wide enough to take in part of the neighbours' states, so its weight in the filled states and at the Fermi level can be too high.", "The f shell of La is empty in the free atom, so its count is mixed in from other states, and its weight in the filled states and at the Fermi level depends much on the projection.", "The remaining notes are on the crystal's structure and ground state.", "r²SCAN can give a metal moments that are too large, or that the real one lacks, and can choose the wrong order."], "caution": "The crystal's structure or ground state is in some doubt; see the notes after the results.", "structure": {"cell": {"a": 8.42, "c": 12.195}, "sites": [["La", "6c", 0, 0, 0.343], ["Ni", "9d", 0.5, 0, 0.5], ["Ni", "18f", 0.2884, 0, 0], ["Ni", "18h", 0.1661, 0.8339, 0.1763], ["Rh", "6c", 0, 0, 0.1035]], "relaxed_in": "r²SCAN", "starting_structure": "a calculated one from the Alexandria database"}, "values": {"filled_shells": {"La 5d": {"electrons_per_atom": 2.5, "centre_eV": -2.88, "lower_mark_eV": -5.3, "upper_mark_eV": -0.9}, "La 4f": {"electrons_per_atom": 0.2, "centre_eV": -1.9, "lower_mark_eV": -3.9, "upper_mark_eV": -0.5}, "Ni 3d": {"electrons_per_atom": 8.8, "centre_eV": -2.12, "lower_mark_eV": -3.9, "upper_mark_eV": -0.7}, "Rh 4d": {"electrons_per_atom": 8.3, "centre_eV": -2.97, "lower_mark_eV": -5.1, "upper_mark_eV": -0.6}}, "states_at_the_fermi_level_per_eV_per_atom": 0.96, "mean_states_per_eV_per_atom_in_ranges_from_the_fermi_level": {"−1.5 to 0 eV": 1.88, "−0.3 to 0 eV": 1.0, "0 to 0.3 eV": 1.05, "0 to 1.5 eV": 0.64}, "shares_at_the_fermi_level_percent": {"Ni 3d": 74, "Rh 4d": 13, "La 5d": 3, "La 4f": 1, "the rest": 10}, "states_at_the_fermi_level_per_eV_per_atom_of_its_element": {"La 5d": 0.26, "La 4f": 0.047, "Ni 3d": 0.89, "Rh 4d": 1.23}}, "ground_state": {"method": "r²SCAN", "program": "our DFT code", "energy_above_hull_meV_per_atom": 46, "magnetic_order": "ferromagnetic"}, "notes_on_the_results": {"notes": ["Within 1.5 eV of the Fermi level the density of states, per eV and atom and averaged over about 0.1 eV, is highest (2.71) at −1.35 eV. Within 1.5 eV of the Fermi level it is lowest (0.38) at +1.15 eV.", "The remaining notes are on the crystal's structure and ground state.", "The ground state leaves out spin–orbit coupling, which is strong on Rh, and can change or remove the moments, and with them the order and any gap."]}, "run_times": {"this_property": ["Our DFT code, r²SCAN single point with density of states (19 atoms, 6×6×6 k-mesh, 11×11×11 k-mesh for the density of states, spin-polarised): 3.7 min on 16 vCPUs (Intel Xeon)."]}}